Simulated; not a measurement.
{"formula": "ScTiW2C3", "space_group": "Cm", "property": "orbital make-up of the electronic states", "method": {"name": "r²SCAN, with Löwdin's projections of the states", "program": "our DFT code", "known_error": "In our tests on 61 crystals, our DFT code and VASP agreed within 0.05 eV on a centre and 1 point on a share nine times in ten, but another choice of orbitals often changes a share by 10 to 60% of itself, and typically moves a centre by 0.1 eV, or by 0.3 for an early metal's d and 0.7 for a metal's p."}, "notes": ["Our DFT code projects the states on free atoms' orbitals, made orthogonal by Löwdin's method, and our own script averages over energy, so counts and shares are approximate.", "A shell's centre is the mean energy of the middle 80% of its filled states, over all its element's atoms, and its marks are the means around their 10% and 90% points. Its count includes its share of the bonds, so a formally empty shell has one too.", "Energies are from the Fermi level, and states are counted down to −17 eV. A shell may have gaps between its marks, so its centre is a mean and needn't be a level. Weight in a distant band can pull a mark far out, and the centre too.", "Densities of states are of both spins, and are converged to about 5%, except beside narrow peaks and in dips. Those at the Fermi level are averaged over about 0.1 eV, so beside a steep edge they take in its tail.", "The rest of the states lies in shells that aren't named, such as most elements' outer s, or in no orbital, as between the atoms. Most metals' empty p shells aren't projected on, so their neighbours' counts and shares take in part of that weight.", "The d shell of Sc is wide enough to take in part of the neighbours' states, so its weight in the filled states and at the Fermi level can be too high.", "These states are calculated without spin–orbit coupling, which would split W 5d."], "values": {"filled_shells": {"Sc 3d": {"electrons_per_atom": 1.9, "centre_eV": -3.22, "lower_mark_eV": null, "upper_mark_eV": -0.8}, "Ti 3d": {"electrons_per_atom": 2.8, "centre_eV": -3.1, "lower_mark_eV": -7.8, "upper_mark_eV": -0.8}, "W 5d": {"electrons_per_atom": 4.8, "centre_eV": -3.72, "lower_mark_eV": null, "upper_mark_eV": -0.8}, "C 2p": {"electrons_per_atom": 3.3, "centre_eV": -4.38, "lower_mark_eV": -6.4, "upper_mark_eV": -2.2}}, "states_at_the_fermi_level_per_eV_per_atom": 0.38, "mean_states_per_eV_per_atom_in_ranges_from_the_fermi_level": {"−1.5 to 0 eV": 0.35, "−0.3 to 0 eV": 0.37, "0 to 0.3 eV": 0.41, "0 to 1.5 eV": 0.39}, "shares_at_the_fermi_level_percent": {"W 5d": 53, "Ti 3d": 16, "C 2p": 15, "Sc 3d": 10, "the rest": 5}, "states_at_the_fermi_level_per_eV_per_atom_of_its_element": {"Sc 3d": 0.28, "Ti 3d": 0.42, "W 5d": 0.71, "C 2p": 0.13}}, "structure": {"cell": {"a": 10.463, "b": 3.115, "c": 5.317, "beta": 104.1}, "sites": [["Sc", "2a", 0, 0, 0], ["Ti", "2a", 0.2427, 0, 0.7212], ["W", "2a", 0.4788, 0, 0.5033], ["W", "2a", 0.7543, 0, 0.2061], ["C", "2a", 0.3629, 0, 0.1044], ["C", "2a", 0.621, 0, 0.8442], ["C", "2a", 0.8641, 0, 0.6036]], "relaxed_in": "r²SCAN", "starting_structure": "a calculated one from the Open Quantum Materials Database"}, "ground_state": {"method": "r²SCAN", "program": "our DFT code", "energy_above_hull_meV_per_atom": 53, "magnetic_order": "none"}, "notes_on_the_results": {"notes": ["Part of Sc 3d lies far down, among the s bands, which pull its lower mark down to −9.2 eV, so that isn't given as a value.", "Part of W 5d lies far down, among the s bands, which pull its lower mark down to −8.8 eV, so that isn't given as a value.", "Within 1.5 eV of the Fermi level the density of states, per eV and atom and averaged over about 0.1 eV, is highest (0.52) at +1.45 eV. Within 1.5 eV of the Fermi level it is lowest (0.22) at −0.70 eV."]}, "run_times": {"this_property": ["Our DFT code, r²SCAN single point with density of states (7 atoms, 1,008 k-points, 6,292-point k-mesh for the density of states): 58 s on 16 vCPUs (AMD EPYC)."]}}